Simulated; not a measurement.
{"formula": "Nb3V3Sb2", "space_group": "Pmm2", "property": "relaxed structure and formation energy", "method": {"name": "r²SCAN", "program": "dft", "known_error": "On compounds other than oxides and halides in our tests, it missed measured formation enthalpies by 0.06 eV per atom and volumes by 1.6% on average. Its competing phases and elements may have used any of our builds. Put on one zero, their energies agreed within 0.13 meV per atom in nine of ten, but about one magnetic run in fifty ended in another state."}, "notes": ["A learned potential took the relaxation's first steps, and DFT finished it. No distortion of lower symmetry was looked for, except any that an order of spins or orbitals brings, so the crystal may be unstable against one.", "The values with spin–orbit coupling rest on a further run, with no atom moved. All the others leave it out.", "The hull is built from a list of measured and predicted phases of these elements, in the same method. Most of those were relaxed by a learned potential and then loosely by DFT, which in a few left the potential's cell as it was.", "In our tests the cohesive energies of 22 transition metals missed by 0.4 eV per atom on average, and a compound carries its elements' errors in proportion.", "The states at the Fermi level are averaged over about 0.1 eV.", "A label such as Nb1 counts that element's sites, in the structure's order.", "The formation energy is relative to bcc Nb, bcc V and rhombohedral Sb.", "Our list of phases has no other structure of this formula, so none was compared."], "values": {"formation_energy_eV_per_atom": -0.253, "energy_above_hull_meV_per_atom": 68, "cohesive_energy_eV_per_atom": 5.05, "band_gap_eV": 0.0, "states_at_fermi_level_per_eV_per_atom": 0.37, "unenhanced_sommerfeld_coefficient_mJ_per_K2_per_mol_of_atoms": 0.88, "density_g_per_cm3": 8.37, "volume_Å3_per_atom": 16.74, "magnetic_order": "none", "formation_energy_with_spin_orbit_eV_per_atom": -0.251, "band_gap_with_spin_orbit_eV": 0.0, "states_at_fermi_level_with_spin_orbit_per_eV_per_atom": 0.37, "dimensions_of_bonding": 3, "is_polar": true, "nearest_neighbours_Å": {"V–V": 2.51, "Nb–V": 2.54, "Nb–Nb": 2.58, "V–Sb": 2.83}, "neighbours": {"Nb1": "6 V (1 at 2.54, 1 at 2.56 and 4 at 3.14 Å, the nearest two 180° apart), 4 Sb (2 at 2.86 and 2 at 2.91 Å) and 4 Nb at 3.12 Å", "Nb2": "4 Nb (1 at 2.58, 1 at 2.59 and 2 at 3.12 Å), 4 Sb (1 at 2.84, 2 at 2.85 and 1 at 2.88 Å) and 6 V (2 at 3.08, 2 at 3.13 and 2 at 3.16 Å)", "V1": "6 Nb (1 at 2.54, 1 at 2.56 and 4 at 3.13 Å), 4 Sb (2 at 2.83 and 2 at 2.85 Å) and 4 V at 3.17 Å", "V2": "4 V (1 at 2.51, 1 at 2.58 and 2 at 3.17 Å), 4 Sb (1 at 2.83, 2 at 2.87 and 1 at 2.89 Å) and 6 Nb (2 at 3.08, 2 at 3.14 and 2 at 3.16 Å)", "Sb1": "6 V (2 at 2.83, 2 at 2.85 and 2 at 2.89 Å) and 6 Nb (4 at 2.85 and 2 at 2.91 Å) [icosahedron]", "Sb2": "6 V (2 at 2.83 and 4 at 2.87 Å) and 6 Nb (2 at 2.84, 2 at 2.86 and 2 at 2.88 Å) [icosahedron]"}, "lowest_mixture_of_other_formulas": [{"formula": "Nb3Sb", "space_group": "Pm-3n", "share_of_atoms": 0.5, "formation_energy_eV_per_atom": -0.364, "structure_is_from": "the Materials Project"}, {"formula": "V3Sb", "space_group": "Pm-3n", "share_of_atoms": 0.5, "formation_energy_eV_per_atom": -0.278, "structure_is_from": "the Materials Project"}], "energy_above_that_mixture_meV_per_atom": 68}, "structure": {"cell": {"a": 5.09, "b": 5.163, "c": 5.097}, "sites": [["Nb", "1a", 0, 0, 0], ["Nb", "2h", 0.5, 0.2504, 0.2468], ["V", "1a", 0, 0, 0.4985], ["V", "2f", 0.2536, 0.5, 0.7567], ["Sb", "1b", 0, 0.5, 0.2635], ["Sb", "1c", 0.5, 0, 0.7424]], "relaxed_in": "r²SCAN", "before_relaxation": {"source": "a calculated one from the Open Quantum Materials Database", "space_group": "Pmm2", "cell": {"a": 5.097, "b": 5.212, "c": 5.107}, "sites": [["Nb", "1a", 0, 0, 0], ["Nb", "2h", 0.5, 0.2505, 0.2469], ["V", "1a", 0, 0, 0.4993], ["V", "2f", 0.2555, 0.5, 0.7575], ["Sb", "1b", 0, 0.5, 0.2643], ["Sb", "1c", 0.5, 0, 0.7424]]}}, "notes_on_the_results": {"notes": ["No lower state came from starting with parallel or opposed spins."]}, "run_times": {"relaxation_and_ground_state": ["The learned potential PET-OMat, first guess at the structure, which DFT may not use (8 atoms): 9 s on 4 vCPUs (Intel Xeon).", "r²SCAN single point, 9 runs (8 atoms): from 13 s (320 k-points, light settings) to 51 s (320 k-points, spin-polarised, light settings) on 4 vCPUs, summing to 4.0 min.", "r²SCAN single point, 5 runs (16 atoms, spin-polarised, light settings): from 15 s to 34 s (both of those: 160 k-points) on 16 vCPUs, summing to 2.0 min.", "r²SCAN relaxation (8 atoms, 250 k-points, 6 steps): 14 s on 16 vCPUs (Intel Xeon).", "r²SCAN single point with band energies (8 atoms, 320 k-points, bands at 280 k-points): 8 s on 16 vCPUs (AMD EPYC).", "r²SCAN single point with density of states (8 atoms, 128 k-points, 1,024-point k-mesh for the density of states): 12 s on 4 vCPUs (AMD EPYC).", "r²SCAN+SOC single point with density of states (8 atoms, 128 k-points, 1,024-point k-mesh for the density of states): 44 s on 16 vCPUs (Intel Xeon).", "Together these used 66 vCPU-minutes."]}}